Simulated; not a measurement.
{"step": "Rh(acac)3* → Rh(acac)2* + acac*", "covered_by": "H*, 18 in the cell, or 10.1 a nm²", "abbreviations": {"acac": "acetylacetonate, C5H7O2"}, "face": "Rh(211)", "about": "Part of a network of reactions for the thermal atomic layer deposition of Rh on itself. The slab was cut from the crystal at rev-vdW-DF2's lattice (a = 3.811 Å), and is 8.4 Å thick, with its lowest 50% of atoms held. It has (111) terraces three atoms wide, between (100) steps. In rev-vdW-DF2's tests of this slab with Cl, CO and an adatom, a finer k-mesh than the energies' moved an energy of adsorption by up to 0.02 eV (1.3%), a wider cell (where the site was the same) by 0.006 eV (0.4%), and more held layers by 0.03 eV (1.7%), where the percentages are of those energies' mean size. The clean slab has no moment in rev-vdW-DF2, but r²SCAN+rVV10 has a magnetic state that is 2 meV an atom lower, which isn't used.", "method": "Plane-wave PAW DFT in our DFT code. rev-vdW-DF2 made the structures and vibrations, from starts that learned potentials proposed, and r²SCAN+rVV10, optB88-vdW and RPBE are single points on those structures. optB88-vdW is close kin to rev-vdW-DF2, so their agreement shows little. RPBE has no dispersion, so it binds large fragments too weakly, to the slab and to each other. A star marks what is adsorbed. Energies are electronic, with no zero-point energy unless they say so. PET-MAD ran with D3 dispersion. The slab is Rh120, with its lowest 60 atoms held, in a cell of 1.78 nm² by 30 Å, with a dipole correction. Its k-mesh is 2×2 shifted for structures and 2×2 shifted for energies, which are extrapolated from a Gaussian smearing of 0.2 eV. Each energy had a search for lower electronic states. rev-vdW-DF2's also tested for a magnet, and the other methods have spin only where it found one. In a bond or a structure the slab's atoms are marked (s) and the layer's (l), and z is from the slab's highest atom under the layer alone. Atoms count as bonded within 1.22 times the sum of their covalent radii plus 0.1 Å, and hollows of different stacking aren't told apart. Wavenumbers are with the slab held still, so by the reduced mass the stretch of a bond to one of its atoms is too low, by up to about half where that atom is much the lighter. The layer is held still too, so the stretch of a heavy atom's bond to one of its light atoms can be several times too low. The layer's copies are spectators, and whatever the equation names is added to them. Every structure has that same count, which stay whole on the slab but are arranged anew, and its energy is taken against the layer alone, as its own search arranged it, which needn't be the lowest way. What is added can squeeze the spectators into the rest of a small cell, which can cost more than on a wide face at this coverage. Only a metal atom that is added, bare or in a complex, may bond to spectators, and not if one of its ligands is their like. Any other bond to one counts as another species, and so as another step. Whether such a layer would form, or last at a process's temperature, isn't tested here. Each reactant and product is at its lowest found, in a cell of its own with the whole layer. But Rh(acac)3* was sought by landing the free molecule, so a lower form may lie behind a barrier. A path may pass through such a form, and the values still count from the given one.", "the_layer_alone_in_rev-vdW-DF2": {"copies_by_their_bonds": {"H to 2 Rh": 10, "H to 3 Rh": 8}}, "search": "The learned potential PET-MAD began 64 scans, tried tops in 192 further arrangements of the spectators, and refined the lowest. DFT tried 4 of its lowest paths, and a lower one may exist. Moves between sites, of the spectators too, are taken to be faster than the step.", "known_errors": ["Against 15 barriers of small molecules on Ru, Rh, Ir and NiAl, derived from measurements (three are those of functionals that match molecular beams, one of them RPBE), the mean absolute error was 0.41 eV (46% of the mean size) in rev-vdW-DF2, 0.50 (55%) in r²SCAN+rVV10, 0.35 (39%) in optB88-vdW and 0.16 (18%) in RPBE. On average rev-vdW-DF2 put the 7 from the gas 0.56 eV (77%) too low, the 5 splittings on the surface 0.29 eV (31%) too low and the 3 recombinations 0.28 eV (22%) too high. In rev-vdW-DF2, 29 differences between them of over 0.2 eV (0.87 on average) were 58% off, and 86% had the right sign. So rev-vdW-DF2 missed our pass mark (0.2 eV and 25%, with differences under 50% off and 85% right in sign). RPBE met it. Trends between faces are barely tested. No measured case had a halogen, a precursor or a large ligand, or was on Mo or a silicide.", "In all 26 whole reactions that were checked against tabulated enthalpies (of metal halides, carbonyls and RuO₄), all four methods put the way from the gaseous precursor to the film too far uphill, by a mean 1.6 to 1.9 eV a molecule (47% to 57% of the mean size). Their spread doesn't show this error, and how it's shared among the steps is unknown.", "That check is of clean faces. Among spectators only two values were checked, water's binding among O on Ru and CO's barrier to burning among O on Rh (with 0.44 of a layer, against the measured 0.5), and the mean absolute error was 0.18 eV (20% of the mean size) in rev-vdW-DF2, 0.33 (37%) in r²SCAN+rVV10, 0.18 (21%) in optB88-vdW and 0.27 (30%) in RPBE. These are too few for a pass.", "A lower arrangement may exist. A fragment that is no step's reactant has seldom had such a start.", "Of 161 random states and tops on covered faces, a search twice as long from another seed found one lower by over 0.1 eV for 29 (18%), by 1.12 eV at most, and only a higher one for 25. It found one for 1 of the 2 that had none.", "In 14 random cases with no spin in the narrower cells, VASP's r²SCAN+rVV10 gave the saddles' heights over their two ends within 0.008 eV of this program's on average (1.0% of their mean size), and 0.04 eV at worst."], "outcome": "The top is a saddle that was converged on DFT's forces, with a negative curvature along its mode. DFT relaxations from its two sides gave the structures before and after it. Those could stop at 0.05 eV/Å, so either may be a shelf and no true minimum. It's the highest point of a path of several stages, not all of which DFT followed. The reactants are still whole on both sides of this saddle, so it only changes how they're bound. A further search went on from there towards the products, and its top lies 0.32 eV lower in rev-vdW-DF2, though that is no converged saddle.", "top_above_the_reactants_eV": {"covered": {"r²SCAN+rVV10": 1.8, "RPBE": 1.8}, "clean": {"rev-vdW-DF2": 1.03, "r²SCAN+rVV10": 0.88, "optB88-vdW": 1.08, "RPBE": 2.02}}, "top_above_the_free_molecule_eV": {"covered": {"r²SCAN+rVV10": -1.05, "optB88-vdW": -0.54, "RPBE": 2.71, "signs": "differ, but only by RPBE's"}, "clean": {"rev-vdW-DF2": -1.8, "r²SCAN+rVV10": -2.61, "optB88-vdW": -1.9, "RPBE": 2.05}}, "rise_of_the_top_from_the_clean_face_eV": {"r²SCAN+rVV10": 1.56, "optB88-vdW": 1.36, "RPBE": 0.66, "signs": "agree"}, "rates": {"about": "By transition-state theory, at kT/h over the highest in free energy of the top and the two sides, with no tunnelling, diffusion or count of equivalent paths. Where two fragments meet, a constant is per site, and is to be multiplied by both coverages. The adsorbate's atoms vibrate harmonically on a rigid slab, with imaginary modes and those under 50 cm⁻¹ raised to that, which understates the entropy of what is loosely bound. They leave out the layer's own vibrations and the entropy of its arrangements. The products apart have no energy here, so no rise to them is counted.", "°C": [200, 300, 400], "forward": {"rev-vdW-DF2_zero_point_change_to_the_top_eV": -0.08, "rev-vdW-DF2_prefactor_over_the_top_at_300_°C_per_s": "8.3e+12", "log10_rate_constant_per_s": {"rev-vdW-DF2": [-3.8, -0.8, 1.3], "r²SCAN+rVV10": [-5.5, -2.2, 0.1], "optB88-vdW": [-3.8, -0.8, 1.3], "RPBE": [-5.5, -2.2, 0.1], "range": [1.7, 1.4, 1.2], "range_without_RPBE": [1.7, 1.4, 1.2]}}, "from_the_gas": {"about": "Of an ideal gas that is trapped at every collision, and then either leaves or takes this step, on 15 sites a nm². It assumes a free way to where the path begins, which may be a ready hole in the layer, so the real chance may be orders of magnitude lower.", "collisions_per_site_and_s_at_10_Pa": [4000.0, 3700.0, 3400.0], "log10_chance_per_collision_if_the_way_in_is_free": {"rev-vdW-DF2": [-2.7, -3.7, -4.3], "r²SCAN+rVV10": [0.0, 0.0, -0.4], "optB88-vdW": [-2.2, -3.2, -3.9], "RPBE": [-36.8, -31.8, -28.2], "range": [36.8, 31.8, 27.8], "range_without_RPBE": [2.7, 3.7, 3.9]}}}, "in_rev-vdW-DF2": {"apart": {"Rh(acac)3*": "C to 1 Rh (×3); O to 1 Rh"}, "along_the_path": {"before": {"eV_against_the_top_on_the_structures_mesh": -1.24, "parting_Rh1–O35_Å": 2.02, "bonded": "C to 1 Rh (×4); O to 1 Rh"}, "top": {"eV_against_the_top_on_the_structures_mesh": 0.0, "parting_Rh1–O35_Å": 2.22, "bonded": "C to 1 Rh (×5); O to 1 Rh (×2)"}, "after": {"eV_against_the_top_on_the_structures_mesh": -0.55, "parting_Rh1–O35_Å": 2.14, "bonded": "C to 1 Rh (×4); O to 1 Rh (×2)"}}, "at_the_top": {"bonds_to_the_slab_Å": {"C22–Rh(s)": [2.24], "C24–Rh(s)": [2.47], "C34–Rh(s)": [2.18], "O35–Rh(s)": [2.16], "C36–Rh(s)": [2.19], "C38–Rh(s)": [2.2], "O43–Rh(s)": [2.14]}, "own_bonds_Å": {"C2–C6": 1.51, "Rh1–O7": 2.0, "C6–O7": 1.28, "C6–C8": 1.41, "C8–C10": 1.4, "C10–C11": 1.5, "Rh1–O15": 2.01, "C10–O15": 1.29, "C16–C20": 1.51, "Rh1–O21": 2.05, "C20–O21": 1.26, "C20–C22": 1.45, "C22–C24": 1.45, "C24–C25": 1.51, "Rh1–O29": 1.99, "C24–O29": 1.28, "C30–C34": 1.51, "Rh1–O35": 2.22, "C34–O35": 1.39, "C34–C36": 1.48, "C36–C38": 1.45, "C38–C39": 1.5}, "bader_charge_e": -0.42, "bader_charges_e": {"Rh1": 1.15, "C2": 0.02, "C6": 0.75, "O7": -1.07, "C8": -0.06, "C10": 0.72, "C11": 0.02, "O15": -1.05, "C16": 0.01, "C20": 0.81, "O21": -1.03, "C22": -0.14, "C24": 0.73, "C25": 0.02, "O29": -1.04, "C30": 0.01, "C34": 0.47, "O35": -0.95, "C36": -0.1, "C38": 0.64, "C39": 0.03, "O43": -1.01}, "work_function_eV": {"the_layer_alone": 5.7, "with_it": 4.13}, "moment_of_the_cell_μB": 0.66, "wavenumbers_cm-1": "94i 28 41 51 55 61 67 74 83 92 107 115 123 129 139 141 157 160 173 179 187 192 205 211 227 237 248 252 261 265 273 285 296 308 314 320 370 401 414 427 433 447 460 489 508 532 566 585 601 621 626 651 667 671 774 797 824 843 868 908 922 930 937 938 984 988 991 996 999 1003 1005 1010 1010 1017 1018 1080 1145 1172 1183 1190 1197 1259 1307 1339 1340 1342 1346 1349 1350 1365 1377 1381 1401 1406 1409 1411 1416 1420 1422 1422 1425 1429 1432 1441 1443 1484 1506 1524 2845 2932 2938 2941 2943 2955 2956 3002 3003 3007 3008 3009 3013 3025 3038 3040 3042 3051 3053 3054 3111", "to_the_nearest_spectators_Å": ["H27–H(l) 2.34", "H28–H(l) 2.37", "H18–H(l) 2.44"]}}, "notes": ["On the clean face, the reactants are still whole on both sides of the saddle, so it only changes how they're bound.", "In RPBE the reactant lies above the free molecule at this structure, so barriers and rates from that state mean little there."], "doubts": ["The barrier to getting through the layer from the gas has no estimate here, and may be what limits this step.", "Some of these results are doubtful; see the notes after them."], "notes_on_the_results": {"doubts": ["The top has a moment, but r²SCAN+rVV10 would make the whole slab a magnet. So that method ran without spin, and its energy includes rev-vdW-DF2's change with spin, of -0.03 eV."]}, "run_times": ["a search for a fragment's layers with the learned potential PET-MAD (162 atoms): 3,652 s on 16 vCPUs (AMD EPYC).", "anneals by molecular dynamics, and relaxations with a learned potential, and not DFT (138 atoms): 184 s on one shared H100.", "relaxations with a learned potential, and not DFT (138 atoms): 1 s on one shared H100.", "rev-vdW-DF2 relaxation of a slab in our DFT code, 4 runs (138 atoms): 109 to 447 s each on 16 vCPUs (AMD EPYC, Intel Xeon).", "rev-vdW-DF2 single point on a slab in our DFT code, with a search for lower electronic states, 5 runs (138 to 181 atoms): 195 to 1,341 s each on 16 vCPUs (AMD EPYC, Intel Xeon).", "a search for a fragment's poses with the learned potential PET-MAD (163 atoms): 2,488 s on 16 vCPUs (AMD EPYC).", "a search for a step's saddles with the learned potential PET-MAD, 3 runs (163 to 181 atoms): 6,701 to 14,224 s each on 16 vCPUs (AMD EPYC, Intel Xeon).", "a search for a fragment's poses among spectators with the learned potential PET-MAD (181 atoms): 1,190 s on 16 vCPUs (AMD EPYC).", "rev-vdW-DF2 search for a saddle and its ends in our DFT code, with the learned potential PET-MAD choosing the steps, 2 runs (181 atoms): 12,663 to 39,574 s each on 16 vCPUs (AMD EPYC, Intel Xeon).", "r²SCAN+rVV10 single point on a slab in our DFT code, with a search for lower electronic states, 2 runs (138 to 181 atoms): 409 to 462 s each on 16 vCPUs (AMD EPYC, Intel Xeon).", "optB88-vdW single point on a slab in our DFT code, with a search for lower electronic states, 2 runs (138 to 181 atoms): 137 to 519 s each on 16 vCPUs (AMD EPYC, Intel Xeon).", "RPBE single point on a slab in our DFT code, with a search for lower electronic states, 2 runs (138 to 181 atoms): 61 to 496 s each on 16 vCPUs (AMD EPYC).", "rev-vdW-DF2 force constants of an adsorbate by finite differences in our DFT code, 8 runs (181 atoms): 2,946 to 9,428 s each on 16 vCPUs (AMD EPYC, Intel Xeon)."]}